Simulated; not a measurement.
{"subject": "A step of wet etching: the Si–O bond of Si(OH)₃–OPO(OH)₂, attacked in water by H₂F₃⁻, with 3 further water molecules", "context": "The cluster is a free molecule that stands for one site of phosphosilicate glass, with no lattice to hold it. The etchant is met in concentrated HF. Clusters and etchants are crossed systematically, so this needn't be a workable etch, and one step's rate isn't a film's etch rate.", "cluster_smiles": "O=P(O)(O)[O:2][Si:1](O)(O)O", "etchant_smiles": "[F-:3].F.F", "numbered_atoms": "1 is the centre, 2 leaves it, and 3 or an atom like it attacks. Protons on N, O, S and halogens are free to move, so the names are of the starting forms.", "total_charge": -1, "method": {"search": "A learned potential (OrbMol-v2), with a correction for the solvent that we fitted to DFT, searched at random for the complexes, intermediates and saddles, with protons passing directly or by way of the other molecules. It kept only paths on which the named etchant breaks the named bond, though a water may bind the centre too, and which leave the cluster's other bonds whole. So an attack by another of the molecules, on another bond or on a capping group may be faster. Most of that search ran on a quicker network that we taught to copy the potential, which then refined the lowest. All structures are closed shells, so no path by way of radicals, or of the solid's own electrons and holes, was searched.", "structures_and_vibrations": "B3LYP-D4 in PySCF, in a C-PCM continuum of water with SMD's radii (but at least 2 Å for metals), then converged the lowest candidates, followed each saddle downhill to both its ends by relaxations in short steps, and gave the vibrations, by differences of its forces. Its basis is def2-SVP on H to F, and def2-TZVP on heavier atoms without the main groups' f functions, with diffuse functions on N, chalcogens and halogens. Every structure, vibration and energy here is from DFT or beyond. ", "energies": "Final energies are single points by PySCF, in the def2-TZVPD basis with density fitting, in SMD's continuum of water at 25 °C, with SMD18's radii for Br and I and at least 2 Å for each metal. Elements past Kr have def2's scalar-relativistic core potentials, and there is no other relativity, no spin–orbit coupling and no counterpoise correction. The second continuum is C-PCM, with 1.2 times the van der Waals radii (1.32 Å for H, and at least 2.4 Å for metals) and no surface tensions. The values in a vacuum are on the same structures. There most ions with two or more negative charges don't bind their last electrons, which only the basis holds in. CCSD(T) is a composite estimate of its basis limit in a vacuum, with ωB97M-V's solvation energy added: Hartree–Fock in quadruple zeta, MP2's correlation extrapolated from triple and quadruple zeta (both by PySCF), and Psi4's DLPNO-CCSD(T) less its local MP2 in triple zeta, with its normal cut-offs, but for a tight one on pairs and looser ones on triples. The bases are jun-cc-pV(n+d)Z for H, B to F and Al to Cl, cc-pwCVnZ for the d block, and aug-cc-pwCVnZ less its highest diffuse shell for the heavier p block, with core potentials from Cu on. The d block's outer cores and the heavier p block's d shells are correlated, and other cores are frozen. On 14 small reactions of ours, the local approximation was 0.014 eV (0.6% of their mean size) from canonical CCSD(T) on average, and at most 0.04 eV (3%), and bound every complex a little too weakly.", "charges_and_bond_orders": "Charges, Wiberg's bond orders (both in intrinsic atomic orbitals) and frontier levels are ωB97M-V's in SMD. Atoms are numbered by their lines in that point's own structure, and angles are in degrees.", "free_energies": "A free energy adds to each method's energy the zero-point and thermal terms of a rigid rotor and harmonic oscillator, with Grimme's free-rotor entropy for soft modes, at 1 mol/L. Each state is the lowest arrangement that was found for it, with no symmetry number or entropy of conformers, so values are for one bond. Changes of conformer and of hydrogen bonds, the moves of protons away from an intermediate's centre or within the reactants' and products' complexes, and a metal's uptake of water are all taken to be fast.", "barriers_and_rates": "The barrier is the largest rise in free energy along the path, from the separate reactants, their complex, or any intermediate that is reached before that rise's top. B3LYP-D4, with estimated thermal terms, judges which minima off the path are so reached. But where such a minimum seemed deep enough to raise the barrier, and its way in lay within about 30 kJ/mol of that top, ωB97M-V at 25 °C settles it for all methods. Every method's barrier is along the path that is lowest by ωB97M-V, which needn't be its own lowest. Rates are Eyring's, with no tunnelling or recrossing. The continuum is that of pure water at 25 °C at every temperature, which is a rough stand-in for a hot or concentrated bath, and its own entropy is counted in the energy. Bringing molecules together costs a gas's entropy here, so a barrier from the separate reactants probably grows too fast with temperature, by roughly 15 kJ/mol in 100 K, and these rates give no reliable activation energy."}, "known_errors": "These calculations missed their check against measurements, in every method. On 31 measured rates of molecules in water, ωB97M-V's barriers are 13 kJ/mol (17%) off on average, which is over a hundredfold in rate. It orders 49 of 53 clearly different pairs of molecules' rates rightly, but its differences are about as far off as the measured ones are large. Against 19 etch rates of Si, Ge and their compounds, each taken as one site's barrier, it's 27 kJ/mol (30%) off, and orders only 16 of 21 clear pairs rightly, so it doesn't predict selectivities. Its 22 activation energies are 30 kJ/mol (51%) too low on average. No molecule tested an oxidation, fluoride's attack on Si, or any bond of Si or Ge but Si–O, and nothing tested HfO₂, ZrO₂, a low-k film or any III–V compound but AlN. For Si–O bonds, ωB97M-V's barriers are 13 kJ/mol (19%) too high on average for four methylsiloxanes with H₃O⁺ and OH⁻, but 30 (30%) too low against six etch rates of silica. In our own tests, three new searches in place of the one, with an earlier and less thorough way of following them up, moved 102 barriers by 4 kJ/mol (6%) on average, 13 of them by over 10, and by at most 26. Converging and vibrating the structures again in a triple-zeta basis on every atom moved 21 smaller cases' barriers by 1.2 kJ/mol (1.4%) on average, and by at most 4. The forces leave out the grid's response. Adding it, on a finer grid, moved 34 structures' free energies by 0.3 kJ/mol on average (0.4% of a typical barrier), and by at most 3.", "separate_reactants": {"about": "The zero of every level is the cluster alone at 1 mol/L, and the etchant together with its waters at 1 mol/L, each in the continuum.", "cluster": {"centre": "Si6", "centre's_charge": 1.98, "centre's_neighbours": [{"atoms": "Si6–O5", "group": "O(P), which leaves", "length_ang": 1.662, "bond_order": 0.63, "charge": -0.98, "hydrogen_bonds_accepted": 0}, {"atoms": "Si6–O7", "group": "OH", "length_ang": 1.619, "bond_order": 0.78, "charge": -0.9, "hydrogen_bonds_accepted": 0, "angle_from_the_leaving_atom": 111}, {"atoms": "Si6–O8", "group": "OH", "length_ang": 1.632, "bond_order": 0.75, "charge": -0.9, "hydrogen_bonds_accepted": 1, "angle_from_the_leaving_atom": 101}, {"atoms": "Si6–O9", "group": "OH", "length_ang": 1.617, "bond_order": 0.79, "charge": -0.9, "hydrogen_bonds_accepted": 0, "angle_from_the_leaving_atom": 110}], "highest_filled_eV": -11.441, "lowest_empty_eV": 0.511}, "etchant_with_its_waters": {"molecules": "HF₂⁻ + HF + 3 H₂O", "highest_filled_eV": -11.493}}, "mechanism": "associative: the centre takes a new group, and the bond breaks afterwards", "lowest_path_found": [{"point": "the reactants' complex", "molecules": "SiH₅PO₇ + HF₂⁻ + F⁻ + H₃O⁺ + 2 H₂O", "free_energy_at_25_C_kJ_per_mol": {"ωB97M-V": -23.2, "PBE0-D3(BJ)": -35.5, "r²SCAN-D4": -43.2, "LC-ωPBE-D3(BJ)": -25.0, "ωB97M-V in C-PCM": -18.5}, "energy_without_thermal_terms_by_ωB97M-V_kJ_per_mol": -92.5, "centre": "Si6", "centre's_charge": 1.95, "centre's_neighbours": [{"atoms": "Si6–O5", "group": "O(P), which leaves", "length_ang": 1.664, "bond_order": 0.63, "charge": -0.98, "hydrogen_bonds_accepted": 0}, {"atoms": "Si6–O7", "group": "OH", "length_ang": 1.63, "bond_order": 0.76, "charge": -0.91, "hydrogen_bonds_accepted": 0, "angle_from_the_leaving_atom": 107}, {"atoms": "Si6–O8", "group": "OH", "length_ang": 1.613, "bond_order": 0.81, "charge": -0.94, "hydrogen_bonds_accepted": 0, "angle_from_the_leaving_atom": 108}, {"atoms": "Si6–O9", "group": "OH", "length_ang": 1.625, "bond_order": 0.76, "charge": -0.92, "hydrogen_bonds_accepted": 1, "angle_from_the_leaving_atom": 109}]}, {"point": "saddle 1", "what": "Between the two ends of its descents, Si6–F10 forms, H16 moves from O15 to O3, H21 moves from O1 to F11, H22 moves from F12 to O8 and H27 moves from F10 to O15.", "unstable_mode_per_cm": "198i", "that_mode_mostly_changes": ["Si6–F10", "F10–H27"], "free_energy_at_25_C_kJ_per_mol": {"ωB97M-V": 13.9, "PBE0-D3(BJ)": 8.3, "r²SCAN-D4": -6.4, "LC-ωPBE-D3(BJ)": 16.1, "ωB97M-V in C-PCM": 22.8}, "energy_without_thermal_terms_by_ωB97M-V_kJ_per_mol": -62.3, "centre": "Si6", "centre's_charge": 1.92, "centre's_neighbours": [{"atoms": "Si6–O5", "group": "O(P), which leaves", "length_ang": 1.668, "bond_order": 0.63, "charge": -0.98, "hydrogen_bonds_accepted": 0}, {"atoms": "Si6–O7", "group": "OH", "length_ang": 1.641, "bond_order": 0.76, "charge": -0.91, "hydrogen_bonds_accepted": 0, "angle_from_the_leaving_atom": 118}, {"atoms": "Si6–O8", "group": "OH", "length_ang": 1.686, "bond_order": 0.62, "charge": -0.85, "hydrogen_bonds_accepted": 1, "angle_from_the_leaving_atom": 101}, {"atoms": "Si6–O9", "group": "OH", "length_ang": 1.643, "bond_order": 0.76, "charge": -0.91, "hydrogen_bonds_accepted": 0, "angle_from_the_leaving_atom": 112}, {"atoms": "Si6–F10", "group": "F", "length_ang": 2.141, "bond_order": 0.24, "charge": -0.62, "hydrogen_bonds_accepted": 1, "angle_from_the_leaving_atom": 84}], "other_changing_bonds": [{"atoms": "O1–H21", "length_ang": 1.079, "bond_order": 0.57}, {"atoms": "O3–H16", "length_ang": 1.463, "bond_order": 0.22}, {"atoms": "O8–H22", "length_ang": 1.358, "bond_order": 0.29}, {"atoms": "F10–H27", "length_ang": 1.312, "bond_order": 0.27}, {"atoms": "F11–H21", "length_ang": 1.32, "bond_order": 0.26}, {"atoms": "F12–H22", "length_ang": 1.033, "bond_order": 0.53}, {"atoms": "O15–H16", "length_ang": 1.046, "bond_order": 0.61}, {"atoms": "O15–H27", "length_ang": 1.08, "bond_order": 0.56}]}, {"point": "intermediate 1", "what": "an adduct", "molecules": "SiH₅PO₇F⁻ + 2 HF + 3 H₂O", "free_energy_at_25_C_kJ_per_mol": {"ωB97M-V": -28.4, "PBE0-D3(BJ)": -27.3, "r²SCAN-D4": -38.3, "LC-ωPBE-D3(BJ)": -22.2, "ωB97M-V in C-PCM": -20.1}, "energy_without_thermal_terms_by_ωB97M-V_kJ_per_mol": -105.9, "centre": "Si6", "centre's_charge": 1.93, "centre's_neighbours": [{"atoms": "Si6–O5", "group": "O(P), which leaves", "length_ang": 1.679, "bond_order": 0.62, "charge": -0.98, "hydrogen_bonds_accepted": 0}, {"atoms": "Si6–O7", "group": "OH", "length_ang": 1.651, "bond_order": 0.74, "charge": -0.91, "hydrogen_bonds_accepted": 0, "angle_from_the_leaving_atom": 114}, {"atoms": "Si6–O8", "group": "OH₂", "length_ang": 1.879, "bond_order": 0.4, "charge": -0.71, "hydrogen_bonds_accepted": 0, "angle_from_the_leaving_atom": 90}, {"atoms": "Si6–O9", "group": "OH", "length_ang": 1.654, "bond_order": 0.74, "charge": -0.91, "hydrogen_bonds_accepted": 0, "angle_from_the_leaving_atom": 119}, {"atoms": "Si6–F10", "group": "F", "length_ang": 1.712, "bond_order": 0.5, "charge": -0.62, "hydrogen_bonds_accepted": 1, "angle_from_the_leaving_atom": 92}]}, {"point": "saddle 2", "what": "Between the two ends of its descents, H19 moves from O8 to O14 and H26 moves from O14 to O1.", "unstable_mode_per_cm": "671i", "that_mode_mostly_changes": ["O1–H26", "O14–H26"], "free_energy_at_25_C_kJ_per_mol": {"ωB97M-V": 7.6, "PBE0-D3(BJ)": -0.6, "r²SCAN-D4": -14.6, "LC-ωPBE-D3(BJ)": 7.0, "ωB97M-V in C-PCM": 17.9}, "energy_without_thermal_terms_by_ωB97M-V_kJ_per_mol": -67.4, "centre": "Si6", "centre's_charge": 1.92, "centre's_neighbours": [{"atoms": "Si6–O5", "group": "O(P), which leaves", "length_ang": 1.709, "bond_order": 0.59, "charge": -0.98, "hydrogen_bonds_accepted": 0}, {"atoms": "Si6–O7", "group": "OH", "length_ang": 1.688, "bond_order": 0.67, "charge": -0.88, "hydrogen_bonds_accepted": 1, "angle_from_the_leaving_atom": 117}, {"atoms": "Si6–O8", "group": "OH", "length_ang": 1.762, "bond_order": 0.55, "charge": -0.89, "hydrogen_bonds_accepted": 1, "angle_from_the_leaving_atom": 95}, {"atoms": "Si6–O9", "group": "OH", "length_ang": 1.673, "bond_order": 0.72, "charge": -0.92, "hydrogen_bonds_accepted": 0, "angle_from_the_leaving_atom": 116}, {"atoms": "Si6–F10", "group": "F", "length_ang": 1.712, "bond_order": 0.49, "charge": -0.66, "hydrogen_bonds_accepted": 0, "angle_from_the_leaving_atom": 88}], "other_changing_bonds": [{"atoms": "O1–H26", "length_ang": 1.223, "bond_order": 0.41}, {"atoms": "O8–H19", "length_ang": 1.528, "bond_order": 0.19}, {"atoms": "O14–H19", "length_ang": 1.032, "bond_order": 0.64}, {"atoms": "O14–H26", "length_ang": 1.195, "bond_order": 0.43}]}, {"point": "intermediate 2", "what": "an adduct", "molecules": "SiH₅PO₇F⁻ + F⁻ + HF + H₃O⁺ + 2 H₂O", "free_energy_at_25_C_kJ_per_mol": {"ωB97M-V": -27.8, "PBE0-D3(BJ)": -32.0, "r²SCAN-D4": -40.8, "LC-ωPBE-D3(BJ)": -26.7, "ωB97M-V in C-PCM": -23.4}, "energy_without_thermal_terms_by_ωB97M-V_kJ_per_mol": -110.0, "centre": "Si6", "centre's_charge": 1.92, "centre's_neighbours": [{"atoms": "Si6–O5", "group": "O(P), which leaves", "length_ang": 1.807, "bond_order": 0.47, "charge": -0.99, "hydrogen_bonds_accepted": 0}, {"atoms": "Si6–O7", "group": "OH", "length_ang": 1.691, "bond_order": 0.65, "charge": -0.86, "hydrogen_bonds_accepted": 1, "angle_from_the_leaving_atom": 86}, {"atoms": "Si6–O8", "group": "OH", "length_ang": 1.682, "bond_order": 0.68, "charge": -0.88, "hydrogen_bonds_accepted": 1, "angle_from_the_leaving_atom": 87}, {"atoms": "Si6–O9", "group": "OH", "length_ang": 1.663, "bond_order": 0.73, "charge": -0.92, "hydrogen_bonds_accepted": 0, "angle_from_the_leaving_atom": 94}, {"atoms": "Si6–F10", "group": "F", "length_ang": 1.713, "bond_order": 0.5, "charge": -0.66, "hydrogen_bonds_accepted": 0, "angle_from_the_leaving_atom": 175}]}, {"point": "saddle 3", "what": "Between the two ends of its descents, Si6–O5 breaks and H21 moves from O13 to F11.", "unstable_mode_per_cm": "45i", "that_mode_mostly_changes": ["O5–Si6"], "free_energy_at_25_C_kJ_per_mol": {"ωB97M-V": -14.4, "PBE0-D3(BJ)": -16.4, "r²SCAN-D4": -28.1, "LC-ωPBE-D3(BJ)": -8.5, "ωB97M-V in C-PCM": -9.1}, "energy_without_thermal_terms_by_ωB97M-V_kJ_per_mol": -82.9, "centre": "Si6", "centre's_charge": 1.99, "centre's_neighbours": [{"atoms": "Si6–O5", "group": "O(P), which leaves", "length_ang": 2.714, "bond_order": 0.08, "charge": -0.99, "hydrogen_bonds_accepted": 1}, {"atoms": "Si6–O7", "group": "OH", "length_ang": 1.645, "bond_order": 0.71, "charge": -0.88, "hydrogen_bonds_accepted": 1, "angle_from_the_leaving_atom": 73}, {"atoms": "Si6–O8", "group": "OH", "length_ang": 1.64, "bond_order": 0.72, "charge": -0.89, "hydrogen_bonds_accepted": 1, "angle_from_the_leaving_atom": 75}, {"atoms": "Si6–O9", "group": "OH", "length_ang": 1.607, "bond_order": 0.82, "charge": -0.93, "hydrogen_bonds_accepted": 0, "angle_from_the_leaving_atom": 81}, {"atoms": "Si6–F10", "group": "F", "length_ang": 1.622, "bond_order": 0.61, "charge": -0.6, "hydrogen_bonds_accepted": 0, "angle_from_the_leaving_atom": 175}], "other_changing_bonds": [{"atoms": "F11–H21", "length_ang": 1.242, "bond_order": 0.32}, {"atoms": "O13–H21", "length_ang": 1.124, "bond_order": 0.51}]}, {"point": "the products' complex", "molecules": "H₂PO₄⁻ + SiH₃O₃F + 2 HF + 3 H₂O", "free_energy_at_25_C_kJ_per_mol": {"ωB97M-V": -38.7, "PBE0-D3(BJ)": -45.9, "r²SCAN-D4": -50.6, "LC-ωPBE-D3(BJ)": -33.4, "ωB97M-V in C-PCM": -36.4}, "energy_without_thermal_terms_by_ωB97M-V_kJ_per_mol": -111.0, "centre": "Si6", "centre's_charge": 2.01, "centre's_neighbours": [{"atoms": "Si6–O5", "group": "O(P), which leaves", "length_ang": 3.586, "bond_order": 0, "charge": -0.99, "hydrogen_bonds_accepted": 2}, {"atoms": "Si6–O7", "group": "OH", "length_ang": 1.643, "bond_order": 0.72, "charge": -0.89, "hydrogen_bonds_accepted": 1}, {"atoms": "Si6–O8", "group": "OH", "length_ang": 1.617, "bond_order": 0.79, "charge": -0.94, "hydrogen_bonds_accepted": 0}, {"atoms": "Si6–O9", "group": "OH", "length_ang": 1.613, "bond_order": 0.79, "charge": -0.94, "hydrogen_bonds_accepted": 0}, {"atoms": "Si6–F10", "group": "F", "length_ang": 1.606, "bond_order": 0.63, "charge": -0.59, "hydrogen_bonds_accepted": 0}]}], "barrier": {"at_25_C_kJ_per_mol": {"ωB97M-V": 37.1, "PBE0-D3(BJ)": 43.8, "r²SCAN-D4": 36.8, "LC-ωPBE-D3(BJ)": 41.0, "ωB97M-V in C-PCM": 41.2}, "range_over_the_methods_kJ_per_mol": 7.0, "that_range_as_percent_of_ωB97M-V's_barrier": 19, "by_ωB97M-V_it_runs": "from the reactants' complex to saddle 1", "its_parts_by_ωB97M-V_kJ_per_mol": {"energy_in_a_vacuum": 47.3, "the_continuum": -17.0, "zero_point_energy": 1.4, "thermal_enthalpy": -3.5, "minus_T_times_entropy": 9.0}, "the_same_rise_by_the_structures'_B3LYP-D4_kJ_per_mol": 49.7}, "rates": [{"celsius": 25, "barrier_by_ωB97M-V_kJ_per_mol": 37.1, "log10_of_the_rate_per_second_with_1_mol_per_L_of_etchant": {"ωB97M-V": 6.3, "PBE0-D3(BJ)": 5.1, "r²SCAN-D4": 6.3, "LC-ωPBE-D3(BJ)": 5.6, "ωB97M-V in C-PCM": 5.6}, "log10_of_the_dilute_rate_constant_from_the_separate_reactants_by_ωB97M-V_L_per_mol_s": "so high that the reactants' meeting would limit it"}, {"celsius": 80, "barrier_by_ωB97M-V_kJ_per_mol": 38.4, "log10_of_the_rate_per_second_with_1_mol_per_L_of_etchant": {"ωB97M-V": 7.2, "PBE0-D3(BJ)": 6.2, "r²SCAN-D4": 7.2, "LC-ωPBE-D3(BJ)": 6.6, "ωB97M-V in C-PCM": 6.6}}], "another_path": {"mechanism": "associative: the centre takes a new group, and the bond breaks afterwards", "points": ["the reactants' complex", {"point": "saddle 4", "what": "Between the two ends of its descents, Si6–F10 forms, H16 moves from O15 to O3, H26 moves from F11 to O14 and H27 moves from F10 to O15.", "unstable_mode_per_cm": "198i", "that_mode_mostly_changes": ["Si6–F10", "F10–H27"], "free_energy_at_25_C_kJ_per_mol": {"ωB97M-V": 20.3, "PBE0-D3(BJ)": 12.6, "r²SCAN-D4": -0.6, "LC-ωPBE-D3(BJ)": 20.8, "ωB97M-V in C-PCM": 31.2}, "energy_without_thermal_terms_by_ωB97M-V_kJ_per_mol": -52.4, "centre": "Si6", "centre's_charge": 1.91, "centre's_neighbours": [{"atoms": "Si6–O5", "group": "O(P), which leaves", "length_ang": 1.66, "bond_order": 0.64, "charge": -0.98, "hydrogen_bonds_accepted": 0}, {"atoms": "Si6–O7", "group": "OH", "length_ang": 1.642, "bond_order": 0.77, "charge": -0.9, "hydrogen_bonds_accepted": 0, "angle_from_the_leaving_atom": 117}, {"atoms": "Si6–O8", "group": "OH", "length_ang": 1.685, "bond_order": 0.64, "charge": -0.89, "hydrogen_bonds_accepted": 1, "angle_from_the_leaving_atom": 102}, {"atoms": "Si6–O9", "group": "OH", "length_ang": 1.651, "bond_order": 0.73, "charge": -0.88, "hydrogen_bonds_accepted": 1, "angle_from_the_leaving_atom": 112}, {"atoms": "Si6–F10", "group": "F", "length_ang": 2.165, "bond_order": 0.23, "charge": -0.64, "hydrogen_bonds_accepted": 1, "angle_from_the_leaving_atom": 83}], "other_changing_bonds": [{"atoms": "O3–H16", "length_ang": 1.408, "bond_order": 0.26}, {"atoms": "F10–H27", "length_ang": 1.334, "bond_order": 0.25}, {"atoms": "F11–H26", "length_ang": 1.271, "bond_order": 0.3}, {"atoms": "O14–H26", "length_ang": 1.103, "bond_order": 0.53}, {"atoms": "O15–H16", "length_ang": 1.068, "bond_order": 0.57}, {"atoms": "O15–H27", "length_ang": 1.07, "bond_order": 0.57}]}, "intermediate 2", "saddle 3", "the products' complex"], "barrier_at_25_C_kJ_per_mol": {"ωB97M-V": 43.5, "PBE0-D3(BJ)": 48.1, "r²SCAN-D4": 42.6, "LC-ωPBE-D3(BJ)": 45.8, "ωB97M-V in C-PCM": 49.6}}, "net_reaction": {"about": "That bond's reaction with the neutral reagent, between separate molecules in the continuum with no explicit water, each at 1 mol/L but for water, which is pure. Against eight measured equilibria, ωB97M-V's net reactions are 28 kJ/mol (109%) too favourable for the four in which HF replaces a borate's OH, and 6 (47%) off on average for the rest. Against the NBS tables (Wagman et al., J. Phys. Chem. Ref. Data 11, Suppl. 2, 1982), ωB97M-V in SMD hydrates a lone HF 14 kJ/mol (43%) too weakly, and a water 4 kJ/mol (16%) too strongly, which by itself makes the side with HF too high.", "smiles": "F + O=P(O)(O)O[Si](O)(O)O >> O=P(O)(O)O + O[Si](O)(O)F", "free_energy_at_25_C_kJ_per_mol": {"ωB97M-V": -41.6, "PBE0-D3(BJ)": -39.8, "r²SCAN-D4": -44.6, "LC-ωPBE-D3(BJ)": -38.6, "CCSD(T)": -40.9, "ωB97M-V in C-PCM": -37.4}, "energy_without_thermal_terms_by_ωB97M-V_kJ_per_mol": -28.7}, "starts_in_the_search": 8911, "series": ["Si(OH)₃ bound to a glass's dopant through O, in which what changes is the group that leaves", "Si(OH)₃–OPO(OH)₂ with each etchant"], "structures_ang": {"the separate cluster": ["O -0.582 2.115 -0.240", "P 0.172 1.199 -1.285", "O 1.062 1.993 -2.139", "O -0.923 0.339 -2.044", "O 0.894 0.078 -0.455", "Si 0.481 -0.945 0.788", "O 0.092 -2.417 0.239", "O -0.746 -0.121 1.479", "O 1.769 -1.212 1.728", "H -0.997 1.615 0.496", "H -1.496 0.835 -2.657", "H -0.673 -2.530 -0.346", "H -1.244 -0.471 2.234", "H 2.190 -0.479 2.203"], "the reactants' complex": ["O -2.299 -1.847 0.380", "P -1.403 -0.999 -0.562", "O -1.618 0.477 -0.502", "O -1.689 -1.605 -1.974", "O 0.080 -1.376 -0.182", "Si 1.634 -0.795 -0.309", "O 2.599 -2.056 -0.680", "O 2.027 -0.092 1.088", "O 1.732 0.186 -1.601", "F 0.786 3.545 0.607", "F 1.730 2.752 -1.318", "F 0.203 0.251 2.845", "O -1.698 -1.546 2.827", "O -0.019 -0.583 -3.671", "O -0.913 1.930 1.489", "H -1.220 1.380 0.686", "H -1.095 -1.211 -2.707", "H 2.684 -2.787 -0.050", "H 1.331 0.026 1.804", "H 1.718 1.176 -1.481", "H 1.277 3.140 -0.386", "H -0.966 -0.870 2.872", "H -2.096 -1.722 1.393", "H -2.425 -1.179 3.353", "H 0.665 -0.227 -3.058", "H -0.377 0.192 -4.132", "H -0.220 2.595 1.148", "H -0.428 1.245 2.120"], "saddle 1": ["O 2.352 0.520 0.790", "P 1.304 1.136 -0.168", "O 1.459 2.622 -0.262", "O 1.423 0.486 -1.583", "O -0.108 0.774 0.414", "Si -1.592 0.127 0.011", "O -2.065 0.222 -1.557", "O -1.210 -1.514 -0.042", "O -2.611 0.073 1.298", "F -2.225 2.172 0.001", "F 2.529 -1.867 0.960", "F -0.637 -2.861 -1.931", "O 1.967 -1.997 -1.627", "O 0.199 -2.570 1.921", "O -0.629 3.947 0.126", "H 0.282 3.454 -0.017", "H 1.107 -2.445 -1.765", "H -2.376 1.100 -1.820", "H -0.725 -1.902 0.746", "H -2.970 0.938 1.548", "H 2.427 -0.553 0.873", "H -0.916 -2.264 -1.135", "H 2.187 -2.119 -0.669", "H 1.635 -0.531 -1.625", "H 1.116 -2.324 1.626", "H 0.075 -2.124 2.773", "H -1.376 3.167 0.096", "H -0.623 4.332 1.020"], "intermediate 1": ["O 2.673 -0.088 0.862", "P 1.532 0.601 0.157", "O 1.699 2.148 0.388", "O 1.434 0.321 -1.339", "O 0.183 0.183 0.846", "Si -1.430 -0.135 0.504", "O -2.268 -0.818 1.752", "O -0.992 -1.897 0.020", "O -1.958 0.017 -1.056", "F -1.902 1.458 0.918", "F 2.400 -1.760 2.538", "F 0.625 -1.785 -2.105", "O -0.055 2.146 -2.830", "O 0.228 -3.239 1.867", "O -0.403 3.439 -0.438", "H 0.910 2.712 0.074", "H 1.016 -0.867 -1.794", "H -2.688 -0.181 2.349", "H -0.513 -2.444 0.733", "H -2.266 0.904 -1.294", "H 2.507 -1.026 1.813", "H -0.458 -1.972 -0.809", "H -0.840 1.680 -3.156", "H 0.473 1.454 -2.367", "H 1.036 -2.741 2.128", "H 0.547 -4.098 1.550", "H -0.411 3.063 -1.353", "H -1.080 2.927 0.044"], "saddle 2": ["O 1.652 -0.244 0.783", "P 1.689 0.171 -0.709", "O 2.433 1.545 -0.806", "O 2.400 -0.814 -1.598", "O 0.228 0.444 -1.185", "Si -1.326 -0.268 -1.233", "O -2.190 -0.324 0.216", "O -0.742 -1.901 -0.924", "O -1.868 -0.739 -2.744", "F -1.968 1.303 -1.462", "F 1.584 3.350 0.703", "F 1.287 -2.580 -2.802", "O 0.660 1.792 2.238", "O 0.548 -2.344 1.219", "O -1.901 1.730 1.943", "H -0.360 1.772 2.150", "H 1.769 -1.835 -2.305", "H -2.125 -1.168 0.686", "H -0.063 -2.291 0.388", "H -2.278 -0.020 -3.247", "H 2.086 2.305 -0.212", "H -0.226 -2.293 -1.652", "H 0.995 0.945 1.832", "H 1.057 2.571 1.563", "H -0.025 -2.279 2.002", "H 1.132 -1.312 1.072", "H -2.073 0.972 1.324", "H -2.374 1.513 2.761"], "intermediate 2": ["O 0.178 1.022 1.703", "P 0.655 1.242 0.280", "O 0.214 2.672 -0.181", "O 2.207 1.216 0.153", "O 0.089 0.179 -0.668", "Si -1.432 -0.757 -0.942", "O -0.440 -2.113 -1.132", "O -1.730 0.252 -2.254", "O -2.060 -0.416 0.560", "F -2.819 -1.691 -1.315", "F 3.294 -0.952 -0.011", "F -0.537 2.706 3.328", "O 1.525 -2.496 0.529", "O -0.652 2.692 -2.593", "O 0.628 -1.477 2.729", "H -0.077 2.740 -1.164", "H 2.678 0.278 0.093", "H -0.927 -2.927 -1.330", "H -2.542 0.039 -2.737", "H -1.476 0.074 1.166", "H 2.322 -1.837 0.270", "H -0.241 2.042 2.653", "H 0.782 -2.366 -0.149", "H 1.155 -2.155 1.419", "H -1.056 1.783 -2.571", "H 0.057 2.646 -3.253", "H -0.232 -1.845 2.986", "H 0.439 -0.553 2.432"], "saddle 3": ["O 0.039 1.384 1.525", "P 1.020 1.342 0.370", "O 1.092 2.754 -0.350", "O 2.506 1.170 0.871", "O 0.650 0.260 -0.625", "Si -1.844 -0.796 -0.798", "O -0.806 -2.066 -0.679", "O -1.667 0.119 -2.147", "O -2.034 0.054 0.551", "F -3.285 -1.513 -1.003", "F 3.115 -1.267 0.953", "F 1.809 -0.366 -2.640", "O 1.022 -2.299 1.332", "O -0.950 2.833 -2.017", "O 0.133 -0.739 3.201", "H 0.311 2.877 -0.977", "H 2.799 0.195 0.923", "H -1.151 -2.946 -0.903", "H -2.218 -0.091 -2.917", "H -1.285 0.580 0.953", "H 2.019 -1.827 1.117", "H 1.339 -0.086 -1.785", "H 0.415 -2.187 0.553", "H 0.618 -1.750 2.088", "H -1.226 1.890 -2.073", "H -1.723 3.303 -1.668", "H -0.777 -0.923 3.483", "H 0.080 0.095 2.664"], "the products' complex": ["O -0.696 1.097 0.298", "P 0.477 1.106 -0.657", "O 1.312 2.438 -0.564", "O 1.531 -0.007 -0.239", "O 0.076 0.939 -2.114", "Si -2.560 -1.392 -1.427", "O -1.628 -2.675 -0.995", "O -1.993 -0.615 -2.727", "O -2.775 -0.476 -0.116", "F -4.002 -1.959 -1.851", "F 1.743 0.809 3.414", "F 1.640 0.765 -3.977", "O 0.459 -2.217 0.787", "O 2.271 2.937 1.810", "O -0.226 -0.226 2.563", "H 1.672 2.647 0.362", "H 1.144 -0.861 0.116", "H -1.317 -3.283 -1.685", "H -1.210 -0.014 -2.573", "H -2.031 0.160 0.093", "H 1.031 -2.993 0.889", "H 1.018 0.841 -3.198", "H -0.279 -2.491 0.195", "H 0.013 -1.081 2.134", "H 1.840 3.704 2.220", "H 2.082 2.182 2.413", "H 0.877 0.326 3.048", "H -0.467 0.342 1.779"], "saddle 4": ["O 2.622 0.368 0.625", "P 1.714 0.957 -0.516", "O 1.875 2.459 -0.491", "O 2.025 0.321 -1.855", "O 0.239 0.593 -0.075", "Si -1.213 0.056 -0.671", "O -1.615 0.546 -2.186", "O -0.861 -1.554 -1.023", "O -2.299 -0.277 0.527", "F -1.863 2.067 -0.203", "F 2.484 -2.077 1.065", "F 1.128 -1.629 -2.876", "O -1.380 -1.847 2.655", "O 0.263 -2.902 0.910", "O -0.166 3.752 0.038", "H 0.744 3.232 -0.166", "H 1.537 -0.786 -2.421", "H -1.874 1.479 -2.241", "H -0.162 -2.434 0.119", "H -2.700 0.524 0.898", "H 2.567 -0.645 0.777", "H -0.264 -1.692 -1.788", "H -0.966 -1.260 3.307", "H -1.772 -1.247 1.980", "H -0.279 -2.568 1.694", "H 1.295 -2.519 0.997", "H -0.944 3.021 -0.041", "H -0.136 4.061 0.960"]}, "run_times": ["search by a learned potential (OrbMol-v2) plus a model of solvation (28 atoms): 596 s on 32 vCPUs (Intel Xeon).", "convergence of saddles, with the descents to their ends, by B3LYP-D4 in C-PCM water, in PySCF, 4 runs (28 atoms): 798 to 1,089 s each on 16 vCPUs (AMD EPYC, Intel Xeon).", "relaxation of the lowest candidates by B3LYP-D4 in C-PCM water, in PySCF, 6 runs (28 atoms): 368 to 1,168 s each on 16 vCPUs (AMD EPYC).", "vibrations by B3LYP-D4 in C-PCM water, in PySCF, 9 runs (28 atoms): 816 to 1,394 s each on 32 vCPUs (AMD EPYC, Intel Xeon).", "def2-TZVPD single points in PySCF, in four functionals in SMD water, and in ωB97M-V also in C-PCM and a vacuum, 9 runs (28 atoms): 778 to 1,205 s each on 8 vCPUs (AMD EPYC, Intel Xeon).", "search by a learned potential (OrbMol-v2) plus a model of solvation, 2 runs (14 atoms): 189 to 416 s each on 16 vCPUs (AMD EPYC).", "relaxation of the lowest candidates by B3LYP-D4 in C-PCM water, in PySCF (14 atoms): 173 s on 8 vCPUs (Intel Xeon).", "vibrations by B3LYP-D4 in C-PCM water, in PySCF (14 atoms): 196 s on 16 vCPUs (AMD EPYC).", "relaxation of the lowest candidates by B3LYP-D4 in C-PCM water, in PySCF, 4 runs (2 to 14 atoms): 12 to 109 s each on 4 vCPUs (AMD EPYC).", "vibrations by B3LYP-D4 in C-PCM water, in PySCF, 4 runs (2 to 14 atoms): 7 to 177 s each on 4 vCPUs (AMD EPYC).", "search by a learned potential (OrbMol-v2) plus a model of solvation, 3 runs (2 to 8 atoms): 11 to 161 s each on 4 vCPUs (AMD EPYC).", "def2-TZVPD single points in PySCF, in four functionals in SMD water, and in ωB97M-V also in C-PCM and a vacuum, 5 runs (2 to 14 atoms): 11 to 249 s each on 4 vCPUs (AMD EPYC)."]}